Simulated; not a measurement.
{"formula": "CuAuIn2S4", "space_group": "Fmm2", "property": "band gap", "method": {"name": "HSE06, without phonons or spin–orbit coupling, but for the values that name the coupling", "program": "dft", "known_error": "In our tests on 80 compounds of Cu or Ag, HSE06 missed the measured gap by 0.35 eV on average, and was usually too narrow."}, "notes": ["The change that spin–orbit coupling makes to the gap is from HSE06 made self-consistent with it."], "structure": {"cell": {"a": 7.994, "b": 7.987, "c": 11.441}, "sites": [["Cu", "4a", 0, 0, 0], ["Au", "4a", 0, 0, 0.4008], ["In", "8b", 0.25, 0.25, 0.2263], ["S", "8c", 0, 0.2469, 0.0972], ["S", "8d", 0.2151, 0, 0.8612]], "relaxed_in": "r²SCAN", "starting_structure": "a calculated one from the Alexandria database"}, "values": {"band_gap_eV": 1.75, "gap_type": "direct", "valence_top_at": "Γ", "conduction_bottom_at": "Γ", "least_direct_gap_eV": 1.75, "band_gap_with_spin_orbit_eV": 1.76, "least_direct_gap_with_spin_orbit_eV": 1.76}, "ground_state": {"method": "r²SCAN", "program": "dft", "energy_above_hull_meV_per_atom": 51, "band_gap_eV": 0.96, "band_gap_with_spin_orbit_eV": 0.97, "magnetic_order": "none"}, "run_times": {"this_property": ["HSE06 single point with band energies (8 atoms, 75 k-points, bands at 4 k-points): 28 s on 16 vCPUs (AMD EPYC).", "HSE06 single point (8 atoms, 3×3×3 k-mesh): 13 s on 16 vCPUs (AMD EPYC).", "HSE06+SOC single point (8 atoms, 3×3×3 k-mesh): 39 s on 16 vCPUs (AMD EPYC).", "Together these used 21 vCPU-minutes."]}}